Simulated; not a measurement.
{"formula": "Mg2Pd2Zn3", "space_group": "C2/m", "property": "Bader charges", "method": {"name": "r²SCAN, with Bader's analysis of the density", "program": "our DFT code", "known_error": "In our tests on over 100 crystals, our DFT code's and VASP's mean charges of an element differed by 0.01 e in the median, and by about 0.3 e at most, in perchlorates, where our DFT code's match a calculation with all the electrons."}, "notes": ["Sites are numbered by element in the order of the structure's list, and are given only where an element's atoms differ by 0.05 e or more.", "A Bader charge is not an oxidation state: in a salt it's usually smaller, and in an alloy it also counts how the atoms share the space.", "Our own script averages the atoms' charges, and gives any maximum of the density on a bond between two like atoms of a non-metal or metalloid to those atoms.", "Electrons between the atoms, as in an electride, count as an atom's unless the density has a maximum there."], "structure": {"cell": {"a": 9.016, "b": 4.156, "c": 6.457, "beta": 110.26}, "sites": [["Mg", "4i", 0.359, 0, 0.2308], ["Pd", "4i", 0.3516, 0, 0.8001], ["Zn", "2a", 0, 0, 0], ["Zn", "4i", 0.1207, 0, 0.4349]], "relaxed_in": "r²SCAN", "starting_structure": "a calculated one from the Alexandria database"}, "values": {"mean_charges_e": {"Mg": 1.57, "Pd": -1.4, "Zn": -0.12}, "charges_of_unlike_sites_e": {"Zn1": 0.07, "Zn2": -0.21}, "mean_basin_volumes_Å3": {"Mg": 6.4, "Pd": 24.8, "Zn": 17.0}}, "ground_state": {"method": "r²SCAN", "program": "our DFT code", "energy_above_hull_meV_per_atom": 60, "magnetic_order": "none"}, "run_times": {"this_property": ["Our DFT code, r²SCAN single point with Bader charges (7 atoms, 800 k-points): 12 s on 16 vCPUs (AMD EPYC)."]}}